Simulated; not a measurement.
{"formula": "CaLaSn2", "space_group": "Amm2", "property": "plasma frequency and Fermi velocity", "method": {"name": "r²SCAN", "program": "The DFT code and BoltzTraP2 26.3.1", "known_error": "In our tests on 28 metals, its plasma frequencies missed the measured ones by 13% in the median and were mostly too high, most of all in the magnets Fe and FeSn, at 1.7 and 2.6 times the measured."}, "notes": ["BoltzTraP2 interpolated the bands from 268 irreducible k-points. The sums over the Fermi surface are at 300 K, without spin–orbit coupling. The plasma frequency is Drude's, unscreened. All electrons are taken to have one mean free path λ, which isn't calculated. Correlations that make electrons heavier are left out."], "values": {"plasma_frequency_eV": 2.43, "rms_fermi_velocity_1e5_m_per_s": 3.23, "resistivity_times_mean_free_path_1e-16_ohm_m2": 29.3, "lowest_plasma_frequency_eV": 1.38, "highest_plasma_frequency_eV": 3.45, "resistivity_times_mean_free_path_along_best_axis_1e-16_ohm_m2": 15.9, "resistivity_times_mean_free_path_along_worst_axis_1e-16_ohm_m2": 69.2}, "structure": {"cell": {"a": 4.389, "b": 4.831, "c": 11.79}, "sites": [["Ca", "2a", 0, 0, 0], ["La", "2b", 0.5, 0, 0.2705], ["Sn", "2a", 0, 0, 0.7196], ["Sn", "2b", 0.5, 0, 0.5488]], "relaxed_in": "r²SCAN", "starting_structure": "a calculated one from the Alexandria database"}, "ground_state": {"method": "r²SCAN", "program": "dft", "energy_above_hull_meV_per_atom": 32, "magnetic_order": "none"}, "notes_on_the_results": {"notes": ["The plasma frequency is 3.45 eV along a, 1.98 along c and 1.38 along b, with a root mean square of 2.43. On their own k-mesh, these sums have 0.68 states per eV and atom at the Fermi level.", "The resistivity times λ is 15.9 × 10⁻¹⁶ Ω m² along a, 40.1 along c and 69.2 along b, with a harmonic mean of 29.3."]}, "run_times": {"this_property": ["r²SCAN single point with band energies, 3 runs (4 atoms, 420 k-points): from 22 s (bands at 106 k-points) to 34 s (bands at 320 k-points) on 4 vCPUs (AMD EPYC), summing to 84 s.", "BoltzTraP2, band interpolation and Boltzmann transport, 2 runs (4 atoms, 3 bands): 4 s (106 irreducible k-points) and 4 s (268 irreducible k-points) on 4 vCPUs (AMD EPYC).", "Together these used 6.1 vCPU-minutes."]}}